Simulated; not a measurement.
{"material": "amorphous SiO₂/largely crystalline HfO₂ with an oxide layer of 50% Ag and 50% V", "family": "dipole layers between amorphous silica and largely crystalline hafnia", "design": {"dopant": "Ag", "codopant": "V", "share": 50}, "added_cations_1e14_per_cm2": {"Ag": 3.63, "V": 3.63}, "method": "Learned potentials made this structure. NEP89 quenched the two films, and PET-MAD relaxed them, and then, with every mass set to 25 u, melted the middle of the stack at 5000 K, held it at 3200 K for 4.5 ps, cooled it to 1400 K in 9 ps and then to 100 K, and relaxed it. r²SCAN at 500 eV (PAW, Γ point, dipole correction) then relaxed it for up to 12 steps, towards 0.12 eV/Å. Atoms tagged 0 stayed where the potentials put them, and those tagged 2 moved as one body. The undoped stacks' and crystalline oxides' values were calculated beforehand in the DFT code, with the same PAW files. A threshold shift is the vacuum step of a blank, which is the same stack with a layer of HfO₂, less this stack's.", "check_against_measurements": "This method missed its check: for six elements, differences between mean shifts were 0.32 V off, where 0.25 was allowed and predicting no change gives 0.44. That supports a large change's direction, and not its size. The other quantities are unchecked. No measured shift was compared for Ag. No measured shift was compared for V.", "limits": "There is no silicon channel, gate metal or fixed charge, and the layer was put at the interface by hand. The potentials have no explicit long-range electrostatics. PET-MAD's energies favour large dipoles more than r²SCAN's do, so it probably exaggerates differences between layers. The slab's free faces can set its gap. The melt's height is fixed by an assumed volume for each oxide, which the added thickness mostly repeats.", "note": "This is one small glass. Its step scatters from glass to glass by 0.6 to 1.2 V, depending on the layer, so only the mean of many is a prediction. A state's shares are as the DFT code divides it among the atoms, and another division would give other shares.", "zero_of_the_shifts": "The blank only adds HfO₂ to HfO₂, which should shift nothing, yet its vacuum step lies 0.26 ± 0.05 V from that of the stack with no layer, for an unknown cause. So the zero of these shifts is unsure by about that much, and those from the blank were mostly more negative than the measured ones.", "threshold_shift_of_all_cells_V": {"mean": -0.588, "standard_error": 0.077, "cells": 123, "mean_from_the_stack_with_no_layer": -0.32}, "r2SCAN": {"vacuum_step_hafnia_less_silica_eV": -0.496, "slab_gap_eV": 0.838, "highest_filled_state_shares": {"O": 0.38, "Si": 0.01, "Hf": 0.01, "Ag": 0.58, "V": 0.01}, "lowest_empty_state_shares": {"O": 0.24, "Si": 0.02, "Hf": 0.0, "Ag": 0.01, "V": 0.72}, "threshold_shift_V": -1.053, "largest_force_left_eV_per_angstrom": 0.088, "dopants": {"Ag": {"effective_coordination_number": 3.3, "oxygen_bond_angstrom": 2.339, "share_of_its_oxygens_on_Si": 0.44, "share_of_its_oxygens_on_Hf": 0.56}, "V": {"effective_coordination_number": 3.81, "oxygen_bond_angstrom": 1.723, "share_of_its_oxygens_on_Si": 0.5, "share_of_its_oxygens_on_Hf": 0.19}}, "Si_O_Si_bridges": 42, "oxygens_on_one_Si": 12, "O_O_bonds": 0}, "structure_from_the_learned_potentials": {"cell_angstrom": [10.5, 10.5, 29.0], "elements": "O O Si O O O O O O O Si O O O Si Si O O Si Si O O Si Si O O Si O Si Si O Si Si Si Si Si O Si Si O Si O Si O O O O O Si O O O O O O Si O O O O O O O Si O O Si O O O O O Hf O O Hf O O O O O Hf Hf Hf O Hf O O O O Hf O O O Hf O O Hf Hf O O O O O O O Hf O O O Hf Hf Hf O O O O O O O O Hf O O O Hf Hf Hf O Hf O Hf O O Hf O O O O Hf Hf Hf O O O O Ag O O O V O Ag O O V V V O Ag O O O Ag", "tags": "01011101001011010000100101111100011100000000010100001111011111011111100021121221221111222221221111221121121221112112212122112112122221121122122111111111111111111111", "positions_angstrom": [[8.918, 8.432, 8.244], [4.993, 1.868, 16.256], [9.775, 1.052, 7.01], [7.625, 10.042, 10.052], [7.934, 10.132, 14.43], [5.48, 0.788, 11.073], [4.837, 8.443, 7.842], [0.639, 5.625, 14.703], [6.283, 1.078, 8.457], [0.777, 1.049, 6.422], [5.547, 2.339, 14.832], [5.702, 6.305, 5.413], [3.46, 9.624, 9.739], [5.023, 6.768, 9.895], [7.134, 6.383, 6.285], [2.441, 9.673, 11.005], [3.78, 4.45, 5.158], [2.109, 9.531, 5.298], [1.842, 8.138, 6.139], [5.511, 2.351, 7.812], [9.86, 7.947, 14.824], [2.535, 3.349, 7.112], [4.111, 5.93, 5.809], [7.848, 3.821, 10.184], [6.579, 3.515, 7.589], [6.92, 2.341, 18.22], [0.535, 1.257, 9.807], [1.971, 4.596, 12.496], [10.318, 6.669, 15.666], [8.406, 8.643, 9.771], [4.159, 5.885, 7.433], [8.142, 3.76, 7.311], [2.794, 3.078, 8.681], [9.54, 2.804, 12.145], [2.999, 3.972, 11.429], [0.588, 5.014, 13.226], [8.94, 2.442, 6.71], [2.239, 0.499, 5.996], [9.228, 8.556, 6.653], [8.087, 7.658, 5.884], [5.133, 6.892, 8.276], [8.111, 5.044, 6.286], [3.501, 2.99, 5.847], [4.367, 2.756, 8.88], [4.866, 2.257, 6.337], [1.092, 10.44, 10.545], [2.849, 6.98, 5.49], [6.634, 4.858, 10.304], [3.508, 9.333, 8.171], [3.264, 0.193, 7.277], [6.653, 6.576, 7.828], [2.259, 8.384, 7.708], [7.488, 7.432, 10.338], [0.638, 6.555, 9.704], [10.286, 3.612, 13.33], [4.303, 1.162, 12.133], [0.204, 7.961, 6.196], [2.567, 4.196, 9.879], [7.446, 2.267, 10.311], [6.305, 6.434, 12.436], [4.927, 1.484, 13.588], [10.498, 2.237, 10.967], [8.663, 4.085, 8.822], [6.702, 0.871, 10.016], [3.278, 10.402, 12.185], [8.742, 4.058, 11.486], [6.354, 6.375, 10.77], [1.807, 1.888, 9.069], [8.631, 1.63, 12.76], [9.102, 10.183, 6.401], [2.8, 1.732, 5.065], [9.939, 0.973, 8.63], [10.388, 7.97, 23.508], [5.19, 10.356, 20.187], [8.725, 2.578, 19.925], [6.888, 2.722, 23.511], [10.413, 5.28, 18.478], [1.641, 4.015, 23.883], [3.388, 1.247, 22.121], [3.444, 5.045, 18.212], [10.387, 9.222, 21.925], [3.388, 2.721, 23.509], [5.141, 1.229, 18.342], [10.375, 9.091, 19.872], [1.492, 7.868, 19.716], [8.462, 6.19, 18.405], [8.638, 1.576, 23.935], [3.388, 6.498, 22.123], [6.889, 6.497, 22.123], [8.637, 9.265, 23.883], [8.639, 5.385, 22.41], [8.578, 10.34, 20.258], [10.389, 6.499, 22.119], [1.637, 1.574, 23.933], [1.728, 1.079, 18.641], [6.787, 7.518, 18.234], [3.447, 10.351, 18.32], [10.434, 3.754, 19.789], [3.388, 7.971, 23.51], [5.138, 1.575, 23.934], [1.693, 10.338, 20.295], [9.668, 8.545, 10.803], [10.388, 1.248, 22.122], [5.131, 2.566, 19.949], [6.897, 10.361, 18.214], [5.139, 6.825, 23.935], [5.146, 6.402, 18.731], [6.887, 9.22, 21.926], [10.387, 3.972, 21.928], [4.379, 4.743, 11.871], [6.882, 9.03, 19.715], [8.595, 1.137, 18.446], [6.89, 7.97, 23.51], [3.522, 7.543, 18.267], [6.775, 5.012, 18.257], [5.134, 4.016, 23.883], [8.635, 4.017, 23.885], [3.314, 2.348, 18.265], [6.888, 1.248, 22.123], [8.916, 1.507, 16.399], [8.641, 6.824, 23.935], [5.138, 0.134, 22.41], [5.174, 7.835, 20.155], [1.611, 2.581, 20.094], [3.388, 3.971, 21.925], [3.375, 3.701, 19.813], [6.897, 3.655, 19.792], [1.637, 0.135, 22.408], [5.117, 5.096, 20.287], [5.138, 5.385, 22.41], [5.138, 9.265, 23.883], [8.637, 0.136, 22.41], [6.888, 3.97, 21.927], [1.737, 5.124, 20.249], [3.453, 8.993, 19.767], [1.636, 9.266, 23.881], [10.37, 10.326, 18.354], [8.537, 5.106, 20.219], [3.388, 9.22, 21.926], [10.388, 2.721, 23.511], [1.783, 6.329, 18.458], [1.637, 5.385, 22.41], [1.637, 6.825, 23.935], [1.57, 0.816, 16.548], [7.17, 2.359, 14.79], [8.966, 6.005, 16.38], [8.076, 4.091, 15.814], [5.228, 3.969, 14.477], [4.043, 6.334, 14.042], [8.872, 7.832, 19.53], [0.308, 1.906, 16.138], [0.876, 7.101, 16.834], [3.216, 3.661, 16.218], [10.361, 1.118, 14.556], [10.432, 6.196, 12.303], [0.437, 7.341, 11.049], [5.06, 5.368, 13.338], [8.548, 1.103, 14.509], [0.04, 2.359, 18.096], [0.554, 9.488, 15.763], [1.946, 8.205, 11.478], [1.03, 3.318, 15.798], [3.366, 2.414, 11.668], [8.104, 7.814, 13.52]]}, "structure_after_r2SCAN": {"cell_angstrom": [10.5, 10.5, 29.0], "elements": "O O Si O O O O O O O Si O O O Si Si O O Si Si O O Si Si O O Si O Si Si O Si Si Si Si Si O Si Si O Si O Si O O O O O Si O O O O O O Si O O O O O O O Si O O Si O O O O O Hf O O Hf O O O O O Hf Hf Hf O Hf O O O O Hf O O O Hf O O Hf Hf O O O O O O O Hf O O O Hf Hf Hf O O O O O O O O Hf O O O Hf Hf Hf O Hf O Hf O O Hf O O O O Hf Hf Hf O O O O Ag O O O V O Ag O O V V V O Ag O O O Ag", "tags": "01011101001011010000100101111100011100000000010100001111011111011111100021121221221111222221221111221121121221112112212122112112122221121122122111111111111111111111", "positions_angstrom": [[8.918, 8.432, 8.244], [5.288, 1.75, 16.104], [9.775, 1.052, 7.01], [7.681, 10.058, 10.03], [8.152, 10.057, 14.31], [5.489, 0.699, 11.016], [4.837, 8.443, 7.842], [0.893, 5.622, 14.588], [6.283, 1.078, 8.457], [0.777, 1.049, 6.422], [5.792, 2.287, 14.698], [5.702, 6.305, 5.413], [3.434, 9.646, 9.73], [5.019, 6.776, 9.893], [7.134, 6.383, 6.285], [2.44, 9.697, 11.014], [3.78, 4.45, 5.158], [2.109, 9.531, 5.298], [1.842, 8.138, 6.139], [5.511, 2.351, 7.812], [10.133, 7.939, 14.639], [2.535, 3.349, 7.112], [4.111, 5.93, 5.809], [7.834, 3.824, 10.176], [6.579, 3.515, 7.589], [7.255, 2.201, 18.005], [0.555, 1.282, 9.787], [2.071, 4.51, 12.466], [10.565, 6.679, 15.519], [8.429, 8.644, 9.772], [4.159, 5.885, 7.433], [8.142, 3.76, 7.311], [2.794, 3.078, 8.681], [9.591, 2.826, 12.077], [3.074, 3.903, 11.389], [0.698, 4.974, 13.154], [8.94, 2.442, 6.71], [2.239, 0.499, 5.996], [9.228, 8.556, 6.653], [8.087, 7.658, 5.884], [5.133, 6.892, 8.276], [8.111, 5.044, 6.286], [3.501, 2.99, 5.847], [4.367, 2.756, 8.88], [4.866, 2.257, 6.337], [1.091, 10.488, 10.586], [2.849, 6.98, 5.49], [6.637, 4.881, 10.249], [3.508, 9.333, 8.171], [3.264, 0.193, 7.277], [6.653, 6.576, 7.828], [2.259, 8.384, 7.708], [7.487, 7.448, 10.315], [0.681, 6.624, 9.602], [10.32, 3.623, 13.278], [4.347, 1.118, 12.088], [0.204, 7.961, 6.196], [2.584, 4.194, 9.866], [7.42, 2.277, 10.307], [6.325, 6.418, 12.401], [5.065, 1.495, 13.472], [10.555, 2.365, 10.859], [8.663, 4.085, 8.822], [6.726, 0.86, 10.001], [3.309, 10.367, 12.206], [8.706, 4.057, 11.492], [6.365, 6.386, 10.746], [1.836, 1.859, 9.027], [8.787, 1.544, 12.6], [9.102, 10.183, 6.401], [2.8, 1.732, 5.065], [9.939, 0.973, 8.63], [10.731, 7.818, 23.26], [5.523, 10.214, 19.938], [9.061, 2.441, 19.702], [7.23, 2.57, 23.263], [10.741, 5.133, 18.219], [1.984, 3.864, 23.634], [3.731, 1.095, 21.873], [3.763, 4.921, 17.976], [10.729, 9.07, 21.677], [3.731, 2.569, 23.261], [5.471, 1.09, 18.145], [10.719, 8.967, 19.62], [1.827, 7.728, 19.503], [8.792, 6.075, 18.199], [8.981, 1.425, 23.687], [3.731, 6.346, 21.875], [7.232, 6.345, 21.874], [8.979, 9.114, 23.635], [8.981, 5.233, 22.162], [8.93, 10.209, 20.008], [10.732, 6.348, 21.871], [1.98, 1.423, 23.685], [2.063, 0.96, 18.39], [7.116, 7.386, 18.004], [3.768, 10.219, 18.077], [10.762, 3.613, 19.546], [3.731, 7.819, 23.262], [5.48, 1.423, 23.686], [2.017, 10.205, 20.036], [9.689, 8.516, 10.802], [10.73, 1.096, 21.874], [5.459, 2.434, 19.723], [7.242, 10.218, 17.981], [5.481, 6.673, 23.687], [5.472, 6.274, 18.484], [7.23, 9.069, 21.678], [10.73, 3.82, 21.68], [4.473, 4.634, 11.831], [7.219, 8.884, 19.471], [8.922, 1.0, 18.241], [7.232, 7.818, 23.262], [3.841, 7.416, 18.025], [7.122, 4.876, 18.011], [5.477, 3.864, 23.635], [8.977, 3.865, 23.637], [3.642, 2.223, 18.044], [7.231, 1.096, 21.875], [9.198, 1.438, 16.182], [8.983, 6.673, 23.687], [5.481, -0.017, 22.162], [5.499, 7.696, 19.905], [1.936, 2.445, 19.852], [3.73, 3.819, 21.677], [3.705, 3.572, 19.575], [7.228, 3.523, 19.555], [1.98, -0.017, 22.159], [5.457, 4.96, 20.033], [5.48, 5.233, 22.162], [5.48, 9.113, 23.635], [8.979, -0.016, 22.162], [7.23, 3.818, 21.679], [2.064, 4.991, 19.998], [3.777, 8.855, 19.519], [1.979, 9.114, 23.633], [10.705, 10.2, 18.083], [8.881, 4.965, 19.98], [3.731, 9.068, 21.678], [10.731, 2.569, 23.263], [2.1, 6.208, 18.239], [1.98, 5.234, 22.162], [1.98, 6.673, 23.687], [1.926, 0.782, 16.282], [7.408, 2.294, 14.603], [9.219, 5.979, 16.175], [8.361, 3.98, 15.727], [5.456, 3.928, 14.405], [4.114, 6.212, 14.029], [9.204, 7.712, 19.306], [0.599, 1.805, 15.901], [1.1, 7.096, 16.709], [3.417, 3.55, 16.026], [10.603, 1.045, 14.322], [10.532, 6.107, 12.181], [0.48, 7.328, 10.993], [5.15, 5.297, 13.284], [8.78, 1.022, 14.355], [0.361, 2.242, 17.851], [0.967, 9.406, 15.586], [1.957, 8.212, 11.441], [1.252, 3.245, 15.54], [3.391, 2.336, 11.584], [8.256, 7.792, 13.502]]}, "run_times": ["melt and quench of 2 cells with the learned potential PET-MAD, 64 runs (164 atoms): 2,254 to 5,257 s each on 4 vCPUs (AMD EPYC, Intel Xeon).", "r²SCAN relaxation, 126 runs (164 atoms): 85 to 1,202 s each on 16 vCPUs (AMD EPYC, Intel Xeon).", "HSE06 single point, 4 runs (164 atoms): 884 to 1,703 s each on 16 vCPUs (Intel Xeon)."]}